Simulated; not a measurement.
{"property": "how strain changes a hop's barrier", "host": "monoclinic HfO2", "formula": "HfO2", "defect": "an interstitial Ca", "symbol": "Ca_i", "method": "Plane-wave PAW DFT, in a supercell of 144 sites with one k-point away from Γ, Gaussian smearing of 0.01 eV and no symmetry, at 0 K and without vibrations, dispersion or spin–orbit coupling. The starts are the lowest form and the highest saddle of the lowest path for long-range travel that a search with elastic bands had found in r²SCAN, without strain and with an older build. r²SCAN relaxed the atoms to 0.005 eV/Å without strain, and to 0.01 at each strain of the series. The saddle, to twice those forces, came from a minimum-mode search that tested its curvature and order once but not its ends, and was mostly followed by relaxations across that mode and our own Newton steps along it. HSE06 and PBEsol each moved the atoms again, without strain. Each method has its own lattice and elastic constants, and its cutoff's middle is 570 eV in r²SCAN, 510 eV in HSE06 and 510 eV in PBEsol. Each relaxed cell was searched for lower electronic states. A strained one starts from the unstrained structure and magnetic order, so another form may come lower under strain. Dipoles come from the stress less the perfect supercell's, averaged over the defect's own symmetry. Charged formation energies have Kumagai and Oba's correction, with r²SCAN's static permittivity and its slope in the strain. Their dipoles take the band edge's own slope, in place of the program's estimated offset. A barrier is a plain difference of energies.", "known_error": "This kind missed its check against measurements. The main methods missed five measured migration volumes, all small, by 93% of their mean size on average. Only one was in a host with a gap, germanium, where r²SCAN has the right sign but over twice the size. No saddle's anisotropy was checked. A migration volume can depend on the supercell's size, mostly in oxides and Ge. In r²SCAN a larger supercell changed 13 of 77 migration volumes by over 10% and 0.5 Å³, with a median of 19% among those. Ten of them were among the 32 in oxides, and two among the five in Ge.", "definitions": "Strain and stress are positive in tension. The conventional cell's a lies along x and its b in the plane of x and y, and tensors are listed as xx, yy, zz, yz, xz and xy. The elastic dipole is minus the formation energy's slope in the strain, with the atoms' chemical potentials fixed. The relaxation volume is that energy's slope in the pressure, where 1 Å³ is 6.24 meV/GPa. It's the crystal's change of volume at a fixed number of sites. An atom's listed neighbours are only its nearest, and may leave out bonds that are over about a tenth longer. A charged defect's values depend on where its electrons go, and have the Fermi level tied to the valence band's top unless they name the conduction band. Where a strain splits either edge, dipoles and slopes take its mean. The barrier is the saddle's energy over the lowest form's, which needn't lie beside it, and leaves out the defect's formation. The migration dipole is the saddle's less the mean over the lowest form's orientations, and a positive migration volume means that pressure raises the barrier. Under biaxial strain the crystal is a film on the named plane with a free face, and under uniaxial stress a bar along the named direction with free sides, both by linear elasticity.", "notes": ["Another saddle on the path lay within 0.15 eV of this one, and could become the highest under strain.", "This charge needn't be the stable one at a given Fermi level.", "Without strain, one such path runs only within one plane, or any equivalent one, and the search found none as low that spreads further.", "At a biaxial strain of -2% in r²SCAN, the saddle may have changed its form, as an atom moved 0.44 Å.", "At a biaxial strain of -1% in r²SCAN, the saddle may have changed its form, as an atom moved 0.35 Å."], "host_crystal": {"space_group": "P2_1/c", "a_b_c_Å": {"r²SCAN": [5.113, 5.182, 5.295], "HSE06": [5.127, 5.174, 5.302], "PBEsol": [5.096, 5.177, 5.271]}, "β_in_r²SCAN_degrees": 99.5, "volume_per_atom_Å3": {"r²SCAN": 11.53, "HSE06": 11.56, "PBEsol": 11.43}, "bulk_modulus_GPa": {"r²SCAN": 195, "HSE06": 209, "PBEsol": 185}, "elastic_constants_in_r²SCAN_GPa": {"C11": 346, "C12": 180, "C13": 97, "C15": 48, "C22": 431, "C23": 173, "C25": -9, "C33": 280, "C35": 8, "C44": 96, "C46": -11, "C55": 100, "C66": 142}, "band_gap_eV": {"r²SCAN": 4.59, "HSE06": 5.72, "PBEsol": 3.97}, "gap_under_pressure_meV_per_GPa": {"r²SCAN": 5.4, "HSE06": 0.4, "PBEsol": 9.3}}, "lowest_form": {"charge": 2, "net_spin_μB": 0, "structure_in_r²SCAN": {"point_group_within_0.1_Å": "1", "in_words": "One Ca lies between the sites, with 5 O at 2.09 to 2.27 Å, 1 Hf at 2.57 Å, 2 O at 2.59 to 2.62 Å and 3 Hf at 2.81 to 2.95 Å. The host's other largest moves are Hf by 0.38 Å.", "nearest_atoms_Å": ["Ca 0.00 0.00 0.00", "O -1.18 -1.63 0.57", "O -0.66 1.20 1.57", "O 1.79 -1.08 -0.56", "O -0.04 1.91 -1.17", "O -0.58 -0.66 -2.09", "Hf 1.31 0.46 -2.17", "O 1.22 -1.08 2.01", "O 2.19 1.42 -0.26", "Hf -2.48 -0.03 1.34", "Hf 0.70 2.72 0.77", "Hf 0.68 -2.76 0.79"]}, "Bader_charges_and_volumes_in_r²SCAN": "Ca +1.41 e and 9.5 Å³; the perfect host's Hf +2.73 e and 9.8 Å³; the perfect host's O -1.36 e and 12.4 Å³", "elastic_dipole_eV": {"r²SCAN": [12.6, 23.7, 19.1, 0.5, -5.2, 2.7], "HSE06": [13.4, 23.8, 20.9, 0.1, -5.5, 2.6], "PBEsol": [11.0, 22.6, 16.7, 0.7, -4.8, 2.7]}, "relaxation_volume_Å3": {"r²SCAN": 14.7, "HSE06": 14.8, "PBEsol": 13.8}, "relaxation_volume_with_the_Fermi_level_at_the_conduction_band_Å3": {"r²SCAN": 16.4, "HSE06": 14.9, "PBEsol": 16.8}}, "saddle": {"charge": 2, "net_spin_μB": 0, "structure_in_r²SCAN": {"point_group_within_0.1_Å": "1", "in_words": "One Ca lies between the sites, with 6 O at 2.08 to 2.43 Å and 4 Hf at 2.69 to 2.95 Å. One Hf lies between the sites, with 5 O at 1.93 to 2.30 Å. A site of Hf, which in the perfect crystal has 7 neighbours at a mean 2.15 Å, is empty, with 7 O at 2.07 to 2.41 Å from its middle. The host's other largest moves are O by 0.51 Å, O by 0.32 Å and Hf by 0.32 Å.", "nearest_atoms_Å": ["Hf -1.32 -0.18 0.28", "Ca 1.91 0.09 0.28", "O -2.32 -1.21 -1.01", "O -1.86 1.69 0.20", "O 0.14 -1.44 0.92", "O -1.35 0.76 -2.37", "O 3.02 -1.18 -0.95", "O 0.33 1.09 1.25", "O 3.40 1.61 0.11", "O -2.49 -1.51 1.50", "O 1.20 1.28 -1.51", "O 2.39 -1.76 1.73", "O 0.68 -1.56 -1.75", "Hf 1.12 -0.38 2.80", "Hf 1.64 -2.69 -0.18", "Hf 1.60 2.87 -0.20", "Hf 4.71 0.08 -0.65"]}, "Bader_charges_and_volumes_in_r²SCAN": "Ca +1.43 e and 9.6 Å³; Hf +2.67 e and 10.8 Å³", "elastic_dipole_eV": {"r²SCAN": [24.1, 30.7, 30.1, 1.9, -3.9, -1.2], "HSE06": [25.3, 29.4, 34.4, 2.4, -4.1, -2.0], "PBEsol": [21.6, 29.5, 26.1, 2.2, -3.4, -0.9]}, "relaxation_volume_Å3": {"r²SCAN": 23.5, "HSE06": 23.7, "PBEsol": 22.0}, "relaxation_volume_with_the_Fermi_level_at_the_conduction_band_Å3": {"r²SCAN": 25.2, "HSE06": 23.8, "PBEsol": 25.0}}, "hop": {"largest_moves_between_its_ends": "Hf by (-0.8, -0.3, 1.2) Å and Ca by (-0.9, 0.0, -0.8) Å", "barrier_eV": {"r²SCAN": 2.34, "HSE06": 2.26, "PBEsol": 2.27}, "migration_dipole_eV": {"r²SCAN": [11.5, 7.0, 11.1, 1.9, 1.3, -1.2], "HSE06": [11.9, 5.6, 13.5, 2.4, 1.4, -2.0], "PBEsol": [10.7, 6.9, 9.4, 2.2, 1.4, -0.9]}, "migration_volume_Å3": {"r²SCAN": 8.8, "HSE06": 8.9, "PBEsol": 8.1}, "slopes_of_the_barrier": {"meV_per_%_of_biaxial_strain": {"(0 0 1)": {"r²SCAN": -75, "HSE06": -45, "PBEsol": -84}}, "meV_per_%_of_strain_under_uniaxial_stress": {"[1 0 0]": {"r²SCAN": -71, "HSE06": -73, "PBEsol": -64}}}, "classical_rates_with_an_assumed_prefactor_of_1e13_per_s": {"at_400_°C": {"log10_of_hops_per_s": {"r²SCAN": -4.5, "HSE06": -3.9, "PBEsol": -4.0}, "factor_at_1_GPa_of_pressure": {"r²SCAN": 0.39, "HSE06": 0.38, "PBEsol": 0.42}, "range_of_the_methods_in_decades": 0.6}, "at_1000_°C": {"log10_of_hops_per_s": {"r²SCAN": 3.8, "HSE06": 4.1, "PBEsol": 4.0}, "factor_at_1_GPa_of_pressure": {"r²SCAN": 0.61, "HSE06": 0.6, "PBEsol": 0.63}, "range_of_the_methods_in_decades": 0.3}}}, "agreement_of_the_methods": "Each of the defect's volumes and slopes has 3 methods. Of the 7 that aren't close to zero, they agree on every sign, and their range is a median 9% of the largest size.", "series_in_r²SCAN": {"hydrostatic_pressure": {"volume_change_%": [-1.5, 0.0, 1.5], "pressure_GPa": [2.81, 0.0, -3.03], "lowest_form": {"mean_distance_from_Ca_to_its_5_nearest_O_Å": [2.162, 2.171, 2.182]}, "saddle": {"mean_distance_from_Ca_to_its_4_nearest_O_Å": [2.158, 2.148, 2.143]}, "barrier_eV": [2.484, 2.336, 2.159]}, "biaxial_strain_on_(0 0 1)": {"strain_%": [-2.0, -1.0, 0.0, 1.0, 2.0], "stress_GPa": [-8.93, -4.41, 0.0, 4.25, 8.31], "volume_change_per_unit_strain": 1.05, "lowest_form": {"mean_distance_from_Ca_to_its_5_nearest_O_Å": [2.164, 2.166, 2.171, 2.177, 2.184]}, "saddle": {"mean_distance_from_Ca_to_its_4_nearest_O_Å": [2.128, 2.129, 2.148, 2.16, 2.167]}, "barrier_eV": [2.391, 2.38, 2.336, 2.262, 2.188]}, "uniaxial_stress_along_[1 0 0]": {"strain_%": [-1.0, 0.0, 1.0], "stress_GPa": [-2.36, 0.0, 2.48], "volume_change_per_unit_strain": 0.52, "lowest_form": {"mean_distance_from_Ca_to_its_5_nearest_O_Å": [2.168, 2.171, 2.174]}, "saddle": {"mean_distance_from_Ca_to_its_4_nearest_O_Å": [2.157, 2.148, 2.141]}, "barrier_eV": [2.406, 2.336, 2.264]}}, "run_times": ["r²SCAN relaxation and search for lower states of the perfect supercell, in the DFT code (144 atoms): 178 s on 16 vCPUs (AMD EPYC).", "r²SCAN relaxation and search for lower states, in the DFT code (145 atoms): 208 s on 16 vCPUs (AMD EPYC).", "r²SCAN relaxations and searches for lower states under strain of the perfect supercell, in the DFT code, 3 runs (144 atoms): 237 to 475 s each on 16 vCPUs (AMD EPYC).", "r²SCAN relaxations and searches for lower states under strain, in the DFT code (145 atoms): 1,569 s on 16 vCPUs (Intel Xeon).", "r²SCAN saddle search and search for lower states, in the DFT code (145 atoms): 684 s on 16 vCPUs (AMD EPYC).", "r²SCAN saddle searches and searches for lower states under strain, in the DFT code (145 atoms): 5,820 s on 16 vCPUs (Intel Xeon).", "HSE06 relaxation and search for lower states of the perfect supercell, in the DFT code (144 atoms): 42 s on one H200.", "HSE06 relaxation and search for lower states, in the DFT code (145 atoms): 39 s on one H200.", "HSE06 saddle search and search for lower states, in the DFT code (145 atoms): 45 s on one H200.", "PBEsol relaxation and search for lower states of the perfect supercell, in the DFT code (144 atoms): 105 s on 8 vCPUs (AMD EPYC).", "PBEsol relaxation and search for lower states, in the DFT code (145 atoms): 131 s on 8 vCPUs (AMD EPYC).", "PBEsol saddle search and search for lower states, in the DFT code (145 atoms): 384 s on 8 vCPUs (Intel Xeon)."]}